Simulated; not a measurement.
{"formula": "CH3LaO7S", "space_group": "P4_3", "property": "effective masses", "method": {"name": "r²SCAN+rVV10 without spin–orbit coupling or phonons, as the bare bands' conductivity masses, averaged over each edge's carriers at 300 K", "program": "The DFT code and BoltzTraP2 26.3.1"}, "notes": ["A carrier's mass is the harmonic mean over directions.", "The distance to the next band is the least at one k-point, among the states within 0.1 eV of the edge.", "Values are capped at 50 mₑ. A heavier mass is only rough, and the interpolation's noise can make it far too light.", "The remaining notes are on the crystal's structure and ground state.", "The gap in r²SCAN+rVV10 is typically 20 to 30% too narrow, by our tests."], "caution": "Some of these results are doubtful; see the notes after them.", "structure": {"cell": {"a": 6.938, "c": 11.735}, "sites": [["La", "4a", 0.104, 0.3474, 0], ["H", "4a", -0.0042, 0.8268, 0.9583], ["H", "4a", 0.1768, 0.589, 0.7733], ["H", "4a", 0.3738, 0.5299, 0.8225], ["C", "4a", 0.0829, 0.8363, 0.0361], ["S", "4a", 0.2605, 0.3828, 0.3101], ["O", "4a", 0.0011, 0.8656, 0.3211], ["O", "4a", 0.1348, 0.4685, 0.3971], ["O", "4a", 0.1445, 0.3124, 0.2129], ["O", "4a", 0.1275, 0.6854, 0.0888], ["O", "4a", 0.2161, 0.6369, 0.6096], ["O", "4a", 0.24, 0.5548, 0.8443], ["O", "4a", 0.399, 0.5326, 0.2713]], "relaxed_in": "r²SCAN+rVV10", "starting_structure": "a measured one from the Crystallography Open Database"}, "values": {"electron_mass_mₑ": 10, "electron_masses_by_direction_mₑ": {"in the ab plane": "over 50", "along c": 3.8}, "electron_density_of_states_mass_mₑ": 10, "effective_density_of_conduction_states_at_300_K_per_cm3": 8.4e+20, "conduction_bottom_at": "M", "distance_to_the_next_conduction_band_eV": 0.0, "hole_mass_mₑ": 5.4, "hole_masses_by_direction_mₑ": {"in the ab plane": 9.0, "along c": 3.0}, "hole_density_of_states_mass_mₑ": 5.3, "effective_density_of_valence_states_at_300_K_per_cm3": 3e+20, "valence_top_at": "M", "distance_to_the_next_valence_band_eV": 0.02}, "ground_state": {"method": "r²SCAN+rVV10", "program": "dft", "energy_above_hull_meV_per_atom": 29, "magnetic_order": "none"}, "notes_on_the_results": {"notes": ["Electrons, whose edge lies at M: 73 mₑ in the ab plane and 3.77 along c, with a harmonic mean of 10.2. Their density-of-states mass, with all bands and valleys, is 10.4 mₑ. At the edge's own wavevector, the next band lies 0.22 eV higher. Among the states within 0.1 eV of the edge, that vertical distance falls to zero.", "A check of the slopes at some points suggests that the interpolation makes the electrons about 9% too light."], "on_the_method": {"known_error": "We have no test on bands as narrow as its electrons' and holes', whose masses depend strongly on the functional, and whose real carriers often hop as small polarons."}}, "run_times": {"this_property": ["r²SCAN+rVV10 single point with band energies, 5 runs (52 atoms, 16 k-points): from 18 s (bands at 21 k-points) to 3.5 min (bands at 320 k-points) on 16 vCPUs (AMD EPYC), summing to 10 min.", "BoltzTraP2, band interpolation and Boltzmann transport (52 atoms, 32 bands, 306 irreducible k-points): 6 s on 4 vCPUs (AMD EPYC).", "Together these used 2.7 vCPU-hours."]}}